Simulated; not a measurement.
{"material": "P6₃/mmc Ti₂GaC(0001) on P-6m2 TaN(10-11)", "family": "joints between two conductors", "design": {"substrate": "TaN P-6m2", "film": "Ti2GaC", "fit": 1}, "method": "One abrupt interface between two stoichiometric slabs in vacuum, at 0 K, with the film strained to the substrate. Indices are on the axes of each space group's standard setting. Each crystal was relaxed beforehand in r²SCAN+rVV10 in VASP. The learned potential PET-MAD ranked its faces and endings, and with D3 chose the arrangement, and but for magnetic metals and some other magnets set the film's thinning and inner displacements and each slab's far face, which DFT holds as they are. r²SCAN+rVV10 in our DFT code (PAW, 480 eV, dipole correction) relaxed up to 6 Å on each side of the interface, and the same atoms of each slab alone, for up to three pairs of endings. The values are those of the pair with the highest work of separation less the cost of its two cuts, which is the potential's less what the bare slabs gain in DFT.", "check_against_measurements": {"summary": "The works were compared with published values for 30 pairs. The 6 pairs of solid elements, whose values rest on estimated surface energies, were 0.27 J/m² off (root mean square), but the 24 of a metal on a carbide, nitride or boride, mostly measured as liquid drops and then raised by 28% (the median by which the solid metals' calculated surface energies exceed their liquids' measured surface tensions), were 1.3 J/m² too high on average, and their differences hardly beat predicting none (1.15 against 1.26 J/m²). The work functions of 41 faces, nearly all of elements, were 0.31 eV off, and 0.11 eV too low on average. Works between other compounds, and the distance, are unchecked. About a fifth of the library was added after this comparison: most of its magnets, ordered alloys and semimetals, every crystal of over 24 atoms, and those with Pr, Nd or a noble gas.", "properties": {"work of separation": {"bar": "missed, with an error in a change of 1.18 J/m², against a bar of 0.45 and 1.44 for predicting no change", "least_change_taken_as_resolved": "1.45 J/m²"}, "contact potential": {"bar": "missed, with an error in a change of 0.41 eV, against a bar of 0.30 and 0.82 for predicting no change", "least_change_taken_as_resolved": "0.45 eV"}}}, "warnings": ["Nothing tests how far the two crystals would react in time, or whether this interface could be grown. Other faces, endings or oxygen contents can give very different values."], "substrate": {"formula": "TaN", "space_group": "P-6m2", "lattice_lengths_A": [2.931, 2.931, 2.881], "face": "(10-11)", "cells_in_the_ending": 1, "outer_planes_before_relaxing": "Ta, N at 0.3 Å, Ta at 1.9 Å, N at 2.2 Å", "on_the_relaxed_bare_face": "each element's outermost atom lies at a depth of 0.0 Å for Ta and 0.3 Å for N", "bare_work_function_eV": 4.32}, "film": {"formula": "Ti2GaC", "space_group": "P6_3/mmc", "lattice_lengths_A": [3.064, 3.064, 13.316], "face": "(0001)", "cells_in_the_ending": 1, "outer_planes_before_relaxing": "Ti, C at 1.1 Å, Ti at 2.3 Å", "on_the_relaxed_bare_face": "each element's outermost atom lies at a depth of 0.0 Å for Ti, 1.1 Å for C and 4.4 Å for Ga", "note": "The lattice lengths are the unstrained crystal's, and the bare levels the strained film's.", "bare_work_function_eV": 4.79}, "fit": "8 cells of Ti₂GaC(0001) on 6 of TaN(10-11), with [1-540] along [11-2-3], in 67.5 Å² and 148 atoms; the film is strained by +3.2% and +0.5% in the plane and −0.8% along its normal", "values": {"work_of_separation_J_per_m2": 4.26, "shortest_distance_across_A": 2.5, "contact_potential_eV": 0.46}, "standard_errors": {}, "definitions": {"work_of_separation_J_per_m2": "The energy to part the interface into two relaxed slabs, with the film still strained.", "shortest_distance_across_A": "The shortest distance between an atom of the substrate and one of the film.", "contact_potential_eV": "The film's work function less the substrate's, on the bare faces that join."}, "search": ["the learned potential PET-MAD, with D3's dispersion, relaxed 32 placings of 2 pairs of endings, and has a work of separation of 4.61 J/m² for this one", "TaN ends, before relaxing and in one cell of its face, in Ta, N at 0.3 Å, Ta at 1.9 Å, N at 2.2 Å", "Ti₂GaC ends, before relaxing and in one cell of its face, in Ti, C at 1.1 Å, Ti at 2.3 Å"], "other_endings": ["in the same DFT with Ti₂GaC ending in Ga, Ti at 2.2 Å, which ranks 0.46 J/m² behind: contact potential +0.29 eV and work of separation 3.78 J/m², with a bare work function of 4.61 eV for Ti₂GaC and Ga–N nearest across (its joined cell's furthest atom, of Ga, moved 0.92 Å)"], "bonding": "shortest distance across 2.50 Å (Ti–N, the film's atom first); contacts within 1.17 times their covalent radii and 0.7 Å of both atoms' shortest: Ti–N 4.4 per nm² at 2.50–2.66 Å, Ti–Ta 22.2 per nm² at 2.77–3.30 Å", "structure": {"cell_A": [[-2.93, 7.678, 0.0], [-7.326, -3.839, 0.0], [0.0, 0.0, 38.4]], "symbols": "N Ta N Ta N Ta N Ta N Ta N Ta N Ta N Ta N Ta N Ta N Ta N Ta N Ta N Ta N Ta N Ta N Ta N Ta N Ta N Ta N Ta N Ta N Ta N Ta N Ta N Ta N Ta N Ta N Ta N Ta N Ta N Ta N Ta N Ta N Ta N Ta N Ta N Ta N Ta N Ta N Ta N Ta Ga Ti C Ti Ga Ti C Ti Ga Ti C Ti Ga Ti C Ti Ga Ti C Ti Ga Ti C Ti Ga Ti C Ti Ga Ti C Ti Ga Ti C Ti Ga Ti C Ti Ga Ti C Ti Ga Ti C Ti Ga Ti C Ti Ga Ti C Ti Ga Ti C Ti Ga Ti C Ti", "substrate_atoms": 84, "positions_from_the_learned_potential_A": [[-4.4, 6.83, 6.75], [-5.86, 5.33, 6.99], [-4.4, 4.75, 8.57], [-1.46, -0.73, 8.87], [-2.93, -1.25, 10.49], [-4.39, 4.8, 10.78], [-5.86, 4.29, 12.36], [-2.93, -1.19, 12.68], [-4.4, 5.98, 14.26], [-5.86, 4.34, 14.58], [-2.94, -0.01, 16.15], [-4.4, 6.04, 16.52], [-5.88, 5.58, 18.08], [-7.32, 3.9, 18.35], [-2.93, 2.99, 6.75], [-4.39, 1.49, 6.99], [-2.93, 0.91, 8.57], [-2.93, 3.11, 8.87], [-4.4, 2.59, 10.49], [-2.93, 0.96, 10.78], [-4.4, 0.45, 12.36], [-4.4, 2.65, 12.68], [-2.93, 2.14, 14.25], [-4.4, 0.5, 14.58], [-4.39, 3.86, 16.14], [-2.93, 2.18, 16.49], [-4.37, 1.74, 18.0], [-5.93, 0.0, 18.4], [-8.79, 2.99, 6.75], [-2.93, 5.33, 6.99], [-8.79, 0.91, 8.57], [-8.79, 3.11, 8.87], [-2.93, 6.43, 10.49], [-8.79, 0.96, 10.78], [-2.93, 4.29, 12.36], [-2.93, 6.48, 12.68], [-8.79, 2.14, 14.26], [-2.93, 4.35, 14.58], [-2.94, 7.67, 16.14], [-8.78, 2.2, 16.51], [-2.91, 5.6, 18.1], [-4.37, 3.9, 18.35], [-7.33, -0.85, 6.75], [-1.46, 1.49, 6.99], [-7.33, -2.93, 8.57], [-7.32, -0.73, 8.87], [-1.47, 2.59, 10.49], [-7.33, -2.88, 10.78], [-1.47, 0.45, 12.36], [-1.47, 2.65, 12.68], [-7.33, -1.7, 14.25], [-1.47, 0.5, 14.58], [-8.79, 0.01, 16.15], [-7.34, -1.66, 16.49], [-1.48, 1.71, 17.99], [-3.01, 0.03, 18.4], [-5.86, 2.99, 6.75], [-7.32, 1.49, 6.99], [-5.86, 0.91, 8.57], [-5.86, 3.11, 8.87], [-7.33, 2.59, 10.49], [-5.86, 0.96, 10.78], [-7.33, 0.45, 12.36], [-7.33, 2.65, 12.68], [-5.86, 2.14, 14.25], [-7.32, 0.5, 14.58], [-7.33, 3.84, 16.13], [-5.85, 2.19, 16.5], [-7.28, 1.75, 18.06], [-8.8, 0.05, 18.36], [-4.4, -0.85, 6.75], [-5.86, -2.35, 6.99], [-7.33, 4.75, 8.57], [-4.39, -0.73, 8.87], [-5.86, -1.25, 10.49], [-7.33, 4.8, 10.78], [-8.79, 4.29, 12.36], [-5.86, -1.19, 12.68], [-4.4, -1.7, 14.25], [-8.79, 4.34, 14.58], [-5.86, 0.0, 16.15], [-4.41, -1.66, 16.5], [-5.89, -2.14, 18.01], [-0.04, 0.05, 18.37], [-5.09, 1.6, 31.65], [-3.67, 2.71, 29.55], [-3.36, 0.96, 28.41], [-5.07, 1.59, 27.28], [-3.66, 2.7, 25.14], [-5.1, 1.63, 23.0], [-3.34, 0.97, 21.97], [-3.64, 2.66, 20.71], [-8.2, 1.12, 31.65], [-6.78, 2.24, 29.55], [-6.48, 0.48, 28.41], [-8.19, 1.11, 27.28], [-6.77, 2.22, 25.14], [-8.22, 1.14, 22.95], [-6.48, 0.49, 21.92], [-6.81, 2.18, 20.58], [-3.99, 4.48, 31.65], [-2.57, 5.59, 29.55], [-2.26, 3.83, 28.41], [-3.97, 4.47, 27.28], [-2.56, 5.58, 25.14], [-3.99, 4.47, 22.92], [-2.28, 3.83, 21.85], [-2.64, 5.59, 20.54], [-7.1, 4.0, 31.65], [-5.68, 5.11, 29.55], [-5.38, 3.35, 28.41], [-7.09, 3.99, 27.28], [-5.67, 5.1, 25.14], [-7.08, 3.97, 22.91], [-5.39, 3.34, 21.79], [-5.74, 5.15, 20.58], [-2.89, 7.36, 31.65], [-5.87, -3.04, 29.55], [-8.49, 2.87, 28.41], [-2.87, 7.35, 27.28], [-5.86, -3.05, 25.14], [-2.84, 7.32, 22.95], [-8.5, 2.86, 21.77], [-5.87, -2.99, 20.67], [-3.07, -0.79, 31.65], [-1.65, 0.32, 29.55], [-4.28, 6.23, 28.41], [-3.06, -0.81, 27.28], [-1.65, 0.3, 25.14], [-3.03, -0.83, 23.01], [-4.28, 6.22, 21.81], [-1.63, 0.34, 20.81], [-6.19, -1.27, 31.65], [-4.77, -0.16, 29.55], [-4.46, -1.92, 28.41], [-6.17, -1.29, 27.28], [-4.76, -0.18, 25.14], [-6.16, -1.29, 23.03], [-4.45, -1.93, 21.87], [-4.72, -0.14, 20.88], [-1.97, 2.08, 31.65], [-7.88, -0.64, 29.55], [-7.58, -2.4, 28.41], [-1.96, 2.07, 27.28], [-7.87, -0.66, 25.14], [-1.96, 2.1, 23.02], [-7.55, -2.41, 21.93], [-7.83, -0.67, 20.83]], "relaxed_positions_A": [[-4.4, 6.83, 6.75], [-5.86, 5.33, 6.99], [-4.4, 4.75, 8.57], [-1.46, -0.73, 8.87], [-2.93, -1.25, 10.49], [-4.39, 4.8, 10.78], [-5.86, 4.29, 12.36], [-2.93, -1.19, 12.68], [-4.39, 5.97, 14.27], [-5.86, 4.33, 14.58], [-2.93, -0.03, 16.15], [-4.39, 6.02, 16.51], [-5.86, 5.53, 18.07], [-7.33, 3.9, 18.39], [-2.93, 2.99, 6.75], [-4.39, 1.49, 6.99], [-2.93, 0.91, 8.57], [-2.93, 3.11, 8.87], [-4.4, 2.59, 10.49], [-2.93, 0.96, 10.78], [-4.4, 0.45, 12.36], [-4.4, 2.65, 12.68], [-2.93, 2.13, 14.27], [-4.39, 0.49, 14.58], [-4.39, 3.83, 16.16], [-2.94, 2.17, 16.5], [-4.38, 1.71, 18.01], [-5.92, -0.01, 18.42], [-8.79, 2.99, 6.75], [-2.93, 5.33, 6.99], [-8.79, 0.91, 8.57], [-8.79, 3.11, 8.87], [-2.93, 6.43, 10.49], [-8.79, 0.96, 10.78], [-2.93, 4.29, 12.36], [-2.93, 6.48, 12.68], [-8.79, 2.13, 14.27], [-2.93, 4.33, 14.59], [-2.94, 7.65, 16.15], [-8.79, 2.18, 16.52], [-2.9, 5.56, 18.13], [-4.36, 3.89, 18.38], [-7.33, -0.85, 6.75], [-1.46, 1.49, 6.99], [-7.33, -2.93, 8.57], [-7.32, -0.73, 8.87], [-1.47, 2.59, 10.49], [-7.33, -2.88, 10.78], [-1.47, 0.45, 12.36], [-1.47, 2.65, 12.68], [-7.33, -1.71, 14.26], [-1.46, 0.48, 14.58], [-8.79, -0.01, 16.17], [-7.33, -1.68, 16.49], [-1.48, 1.66, 17.97], [-3.01, -0.01, 18.42], [-5.86, 2.99, 6.75], [-7.32, 1.49, 6.99], [-5.86, 0.91, 8.57], [-5.86, 3.11, 8.87], [-7.33, 2.59, 10.49], [-5.86, 0.96, 10.78], [-7.33, 0.45, 12.36], [-7.33, 2.65, 12.68], [-5.86, 2.13, 14.27], [-7.32, 0.49, 14.59], [-7.33, 3.82, 16.15], [-5.86, 2.18, 16.51], [-7.29, 1.74, 18.1], [-8.77, 0.02, 18.4], [-4.4, -0.85, 6.75], [-5.86, -2.35, 6.99], [-7.33, 4.75, 8.57], [-4.39, -0.73, 8.87], [-5.86, -1.25, 10.49], [-7.33, 4.8, 10.78], [-8.79, 4.29, 12.36], [-5.86, -1.19, 12.68], [-4.4, -1.71, 14.26], [-8.79, 4.32, 14.58], [-5.86, -0.02, 16.17], [-4.4, -1.67, 16.5], [-5.89, -2.18, 17.99], [-0.05, 0.04, 18.41], [-5.09, 1.61, 31.78], [-3.67, 2.72, 29.67], [-3.37, 0.96, 28.53], [-5.07, 1.6, 27.4], [-3.66, 2.71, 25.26], [-5.11, 1.63, 23.09], [-3.36, 0.97, 22.04], [-3.68, 2.69, 20.83], [-8.2, 1.13, 31.78], [-6.78, 2.24, 29.67], [-6.48, 0.48, 28.53], [-8.19, 1.12, 27.4], [-6.78, 2.23, 25.26], [-8.23, 1.14, 23.05], [-6.49, 0.5, 22.01], [-6.84, 2.2, 20.68], [-3.99, 4.49, 31.78], [-2.57, 5.6, 29.67], [-2.27, 3.84, 28.53], [-3.98, 4.47, 27.4], [-2.56, 5.59, 25.26], [-4.0, 4.49, 23.02], [-2.29, 3.84, 21.97], [-2.64, 5.59, 20.62], [-7.1, 4.01, 31.78], [-5.69, 5.12, 29.67], [-5.38, 3.36, 28.53], [-7.09, 3.99, 27.4], [-5.68, 5.11, 25.26], [-7.09, 3.98, 23.03], [-5.41, 3.35, 21.92], [-5.72, 5.13, 20.67], [-2.89, 7.37, 31.78], [-5.87, -3.04, 29.67], [-8.49, 2.88, 28.53], [-2.88, 7.35, 27.4], [-5.86, -3.05, 25.26], [-2.86, 7.32, 23.06], [-8.52, 2.86, 21.89], [-5.87, -3.02, 20.8], [-3.07, -0.79, 31.78], [-1.66, 0.32, 29.67], [-4.28, 6.24, 28.53], [-3.06, -0.8, 27.4], [-1.65, 0.31, 25.26], [-3.04, -0.83, 23.1], [-4.29, 6.23, 21.91], [-1.64, 0.35, 20.89], [-6.19, -1.27, 31.78], [-4.77, -0.16, 29.67], [-4.46, -1.92, 28.53], [-6.17, -1.28, 27.4], [-4.76, -0.17, 25.26], [-6.16, -1.29, 23.12], [-4.45, -1.93, 21.97], [-4.72, -0.15, 20.95], [-1.98, 2.09, 31.78], [-7.88, -0.64, 29.67], [-7.58, -2.4, 28.53], [-1.96, 2.08, 27.4], [-7.88, -0.65, 25.26], [-1.98, 2.1, 23.12], [-7.56, -2.41, 22.02], [-7.85, -0.65, 20.92]], "largest_force_eV_per_A": 0.037}, "run_times": ["structure search with the learned potential PET-MAD and D3 (148 atoms): 138 s on 16 vCPUs (Intel Xeon).", "r²SCAN+rVV10 relaxation of a slab in our DFT code, 5 runs (64 to 148 atoms): 63 to 331 s each on 16 vCPUs (Intel Xeon).", "r²SCAN+rVV10 single point of a slab in our DFT code, 5 runs (64 to 148 atoms): 57 to 245 s each on 16 vCPUs (AMD EPYC, Intel Xeon)."]}